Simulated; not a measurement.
{"formula": "Ti2CrAl", "space_group": "P4/mmm", "property": "Bader charges", "method": {"name": "r²SCAN, with Bader's analysis of the density", "program": "our DFT code", "known_error": "In our tests on over 100 crystals, our DFT code's and VASP's mean charges of an element differed by 0.01 e in the median, and by about 0.3 e at most, in perchlorates, where our DFT code's match a calculation with all the electrons."}, "notes": ["A Bader charge is not an oxidation state: in a salt it's usually smaller, and in an alloy it also counts how the atoms share the space.", "Our own script averages the atoms' charges, and gives any maximum of the density on a bond between two like atoms of a non-metal or metalloid to those atoms.", "Electrons between the atoms, as in an electride, count as an atom's unless the density has a maximum there.", "The remaining notes are on the crystal's structure and ground state.", "r²SCAN puts the magnetic metals Cr, Fe and Co too low in energy beside many of their compounds, so one that has been made can seem unstable, most of all where that element is among its competing phases.", "r²SCAN can give a metal moments that are too large, or that the real one lacks, and can choose the wrong order."], "caution": "The crystal's structure or ground state is in some doubt; see the notes after the results.", "structure": {"cell": {"a": 3.14, "c": 6.129}, "sites": [["Ti", "2g", 0, 0, 0.2259], ["Cr", "1c", 0.5, 0.5, 0], ["Al", "1d", 0.5, 0.5, 0.5]], "relaxed_in": "r²SCAN", "starting_structure": "a calculated one from the Alexandria database"}, "values": {"mean_charges_e": {"Ti": 0.95, "Cr": -1.02, "Al": -0.87}, "mean_basin_volumes_Å3": {"Ti": 11.7, "Cr": 17.3, "Al": 19.8}}, "ground_state": {"method": "r²SCAN", "program": "our DFT code", "energy_above_hull_meV_per_atom": 54, "magnetic_order": "antiferromagnetic"}, "notes_on_the_results": {"notes": ["The remaining notes are on the crystal's structure and ground state.", "Another structure of this formula, one from the Materials Project in space group F-43m, lies 38 meV per atom below the crystal."]}, "run_times": {"this_property": ["Our DFT code, r²SCAN single point with Bader charges (8 atoms, 726 k-points, spin-polarised): 44 s on 4 vCPUs (AMD EPYC)."]}}